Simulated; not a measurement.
{"formula": "Ba4Au2Zn", "space_group": "Cm", "property": "magnetic ground state among collinear orders", "method": {"name": "r²SCAN", "program": "dft", "known_error": "On metals with no moment on V to Ni or in an f shell in our tests, it told rightly whether a magnet has a net moment or is an antiferromagnet in 4 of 7, gave moments to 7 of 18 that have no magnetic order, and made weak magnets' moments several times too large. Its competing phases and elements may have used any of our builds. Put on one zero, their energies agreed within 0.13 meV per atom in nine of ten, but about one magnetic run in fifty ended in another state."}, "notes": ["The moments are spins alone, and a site's is that within a sphere whose radius is about 0.4 of its atom's shortest bond.", "A label such as Zn1 counts that element's sites, in the structure's order.", "The values with spin–orbit coupling rest on a further run, with no atom moved and the spins started along c. All the others leave it out."], "caution": "Some of these results are doubtful; see the notes after them.", "values": {"magnetic_order": "ferromagnetic", "kind_of_order_is_decided_in_this_method": false, "net_moment_μB_per_formula_unit": 0.13, "magnetisation_T": 0.006, "site_moments_μB": {"Zn1": 0.13}, "spin_polarisation_at_fermi_level_percent": -1, "with_spin_orbit": {"net_spin_moment_μB_per_formula_unit": 0.12}, "without_it_on_the_same_k_points": {"net_spin_moment_μB_per_formula_unit": 0.11}, "list_of_orders": [{"order": "parallel spins", "energy_meV_per_magnetic_atom": 0}, {"order": "no moments", "energy_meV_per_magnetic_atom": 0.9}]}, "structure": {"cell": {"a": 12.884, "b": 10.273, "c": 8.804, "beta": 109.56}, "sites": [["Ba", "2a", 0, 0, 0], ["Ba", "2a", 0.004, 0, 0.506], ["Ba", "2a", 0.4948, 0, 0.9882], ["Ba", "2a", 0.5009, 0, 0.5117], ["Ba", "4b", 0.2295, 0.2428, 0.8649], ["Ba", "4b", 0.2407, 0.2446, 0.3706], ["Au", "2a", 0.2822, 0, 0.6392], ["Au", "2a", 0.2829, 0, 0.1437], ["Au", "4b", 0.4417, 0.2639, 0.7222], ["Zn", "2a", 0.783, 0, 0.1451], ["Zn", "2a", 0.797, 0, 0.6487]], "relaxed_in": "r²SCAN", "starting_structure": "a calculated one from the Alexandria database"}, "ground_state": {"method": "r²SCAN", "program": "dft", "energy_above_hull_meV_per_atom": 34}, "notes_on_the_results": {"notes": ["By their coarse meshes of k-points, the list's energies can be several meV off.", "The polarisation is averaged over about 0.1 eV, and is negative since it favours the minority spin.", "The magnetic order is undecided, since no order with opposed spins was tried. The values are for parallel spins. DFT often gives a metal weak moments that the real one lacks, so this one's may not be real.", "This is the lowest state found from two collinear starts. The list's distances and energies, per magnetic atom, are from rougher runs with fewer k-points, on the structure relaxed from parallel spins. With the two compared states relaxed and with the full k-points, the best other state lies 2.4 meV per magnetic atom higher. The atoms that count as magnetic here are half of the Zn."]}}